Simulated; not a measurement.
{"formula": "Cs2UCl2F4", "space_group": "C2/m", "property": "electric field gradients and quadrupole couplings", "method": {"name": "r²SCAN+U (U = 1 eV on uranium)", "program": "dft", "known_error": "In our tests on 74 crystals, none a known magnet or with a U, 83 quadrupole couplings lay typically 10% from the measured ones, but small ones can be far off, and in four salts with nearly degenerate d orbitals Fe's Mössbauer splittings were mostly 1.6 to 3 times too large."}, "notes": ["The gradients are for atoms at rest. Vzz is the tensor's principal value of largest size. A coupling is the size of eQVzz/h, for the isotope's tabulated quadrupole moment Q (Stone, IAEA, INDC(NDS)-0833, 2021).", "Spin–orbit coupling is left out, which can move the gradients at and beside U. In our tests it moved some heavy elements' by next to nothing, and Bi's in Bi₂Se₃ by over half.", "The gradients are those of the magnetic state, whose order, uneven filling of the orbitals or slight distortion can give a site a gradient or an asymmetry that the structure's symmetry forbids. Where it makes a site's atoms differ, the largest is given. An NQR line leaves out the hyperfine field of that order, which would split it.", "The remaining notes are on the crystal's structure and ground state.", "The ground state's moments on uranium are the spins alone, without the orbital moments that spin–orbit coupling brings. The real moments on uranium, and their order, may be quite different, or they may vanish.", "In our tests on UO₂, CeO₂ and CeF₃, the gap in r²SCAN+U was about 1 to 3 eV too narrow (against the measured gaps in Chen and Kaltsoyannis, J. Phys. Chem. C 126, 11426, 2022; Lukens et al., Chemical Science, 2023; and Itoh et al., Journal of Luminescence, 2009).", "With spin–orbit coupling a gap in r²SCAN+U is usually too narrow, so it needn't be nearer the real one than the gap without.", "r²SCAN+U can choose the wrong magnetic order, or give one to a crystal that really has none."], "caution": "Some of these results are doubtful; see the notes after them.", "values": {"sites": {"Cs": {"Vzz_1e21_V_per_m2": 4.79, "asymmetry": 0.37, "isotope": "133Cs", "quadrupole_coupling_size_MHz": 0.398, "highest_NQR_line_MHz": 0.084}, "U": {"Vzz_1e21_V_per_m2": null}, "Cl": {"Vzz_1e21_V_per_m2": 3.94, "asymmetry": 0.26, "Vzz_axis": "towards a neighbouring U", "isotope": "35Cl", "quadrupole_coupling_size_MHz": 7.78, "highest_NQR_line_MHz": 3.93}, "F": {"Vzz_1e21_V_per_m2": 2.26, "asymmetry": 0.7}}}, "structure": {"cell": {"a": 13.425, "b": 6.792, "c": 5.392, "beta": 93.89}, "sites": [["Cs", "4i", 0.3587, 0, 0.3412], ["U", "2a", 0, 0, 0], ["Cl", "4i", 0.1854, 0, 0.8125], ["F", "8j", 0.0477, 0.2339, 0.2467]], "relaxed_in": "r²SCAN+U (U = 1 eV on uranium)", "starting_structure": "a calculated one from the Alexandria database"}, "ground_state": {"method": "r²SCAN+U", "program": "dft", "energy_above_hull_meV_per_atom": 55, "magnetic_order": "ferromagnetic", "kind_of_order_is_decided_in_this_method": false}, "notes_on_the_results": {"notes": ["In 10²¹ V/m², Vzz comes out as +38.0 (asymmetry 0.89) at U. That isn't given as a value, since the f shell may be partly filled, and this calculation can't be relied on for which of its orbitals are filled.", "By Löwdin's projections, Cl's p orbital along the axis of Vzz holds 1.76 electrons, and the two across it 1.84 each on average. These counts move charge from anions to cations, so they compare only between sites with like neighbours, and to about 0.03 electron. In our tests an imbalance of under 0.2 electron followed the gradient poorly.", "Where the asymmetry is near 1, Vzz's sign and axis say little.", "The remaining notes are on the crystal's structure and ground state.", "The magnetic order is undecided, since the lowest states are too close to rank with confidence.", "The electrons with a U may settle in several states, and this is the lowest that a search found in this cell."]}, "run_times": {"this_property": ["r²SCAN+U single point with electric field gradients (9 atoms, 160 k-points, spin-polarised): 24 s on 16 vCPUs (Intel Xeon).", "r²SCAN+U single point (9 atoms, 160 k-points, spin-polarised): 22 s on 16 vCPUs (AMD EPYC).", "Together these used 12 vCPU-minutes."]}}